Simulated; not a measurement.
{"step": "chain-C6* → CCCCC* + C*", "abbreviations": {"chain-C6": "a chain of bare carbon atoms, C6"}, "face": "CoAl(110)", "about": "Part of a survey of atoms and small clusters of C, B, Si and P, some with N or O, which a precursor or co-reactant might leave in the thermal atomic layer deposition of CoAl on itself. The slab was cut from the crystal at rev-vdW-DF2's lattice (a = 2.839 Å), and is 6.2 Å thick, with its lowest 50% of atoms held and Al and Co outermost. It's the face that NiAl and RhAl have lowest in rev-vdW-DF2, and its surface energy is 5% above that of CoAl's own lowest, (210), at the middle of the film's range of chemical potentials. In rev-vdW-DF2's tests of this slab with Cl, CO and an adatom, a finer k-mesh than the energies' moved an energy of adsorption by up to 0.02 eV (0.8%), a wider cell (where the site was the same) by 0.006 eV (0.3%), and more held layers by 0.04 eV (1.9%), where the percentages are of those energies' mean size. The clean slab has no moment in rev-vdW-DF2, but r²SCAN+rVV10 has a magnetic state that is 41 meV an atom lower, which isn't used.", "method": "Plane-wave PAW DFT in our DFT code. rev-vdW-DF2 made the structures and vibrations, from starts that learned potentials proposed, and r²SCAN+rVV10, optB88-vdW and RPBE are single points on those structures. optB88-vdW is close kin to rev-vdW-DF2, so their agreement shows little, and RPBE has no dispersion, so it binds large fragments too weakly. A star marks what is adsorbed. Each fragment is alone in its cell on a clean face, where a film that grows is crowded and rough. Energies are electronic, with no zero-point energy unless they say so. The slab is Al32Co32, with its lowest 32 atoms held, in a cell of 0.91 nm² by 22.5 Å, with a dipole correction. Its k-mesh is 2×2 shifted for structures and 3×3 shifted for energies, which are extrapolated from a Gaussian smearing of 0.2 eV. Each energy had a search for lower electronic states. rev-vdW-DF2's also tested for a magnet, and the other methods have spin only where it found one. Wavenumbers are with the slab held still, so by the reduced mass the stretch of a bond to one of its atoms is too low, by up to about half where that atom is much the lighter. Reactants and products are each at their lowest found, and apart, from runs that aren't among those timed here. Atoms count as bonded within 1.22 times the sum of their covalent radii plus 0.1 Å, and hollows of different stacking aren't told apart.", "search": "The learned potential PET-MAD began 18 scans and 40 guesses with the bonds half made, and refined the lowest, which it also tried at 24 other places. Another learned potential climbed from 32 copies of the lowest tops. DFT tried 2 of the lowest paths, and a lower one may exist. Moves between sites and conformers are taken to be faster than the step. One calculator jumped between all these structures, which is the likely cause of any warning on its trajectory's energy.", "known_errors": ["Against 15 barriers of small molecules on Ru, Rh, Ir and NiAl, derived from measurements (three are those of functionals that match molecular beams, one of them RPBE), the mean absolute error was 0.41 eV (46% of the mean size) in rev-vdW-DF2, 0.50 (55%) in r²SCAN+rVV10, 0.35 (39%) in optB88-vdW and 0.16 (18%) in RPBE. On average rev-vdW-DF2 put the 7 from the gas 0.56 eV (77%) too low, the 5 splittings on the surface 0.29 eV (31%) too low and the 3 recombinations 0.28 eV (22%) too high. In rev-vdW-DF2, 29 differences between them of over 0.2 eV (0.87 on average) were 58% off, and 86% had the right sign. So rev-vdW-DF2 missed our pass mark (0.2 eV and 25%, with differences under 50% off and 85% right in sign). RPBE met it. Trends between faces are barely tested. No measured case had a halogen, a precursor or a large ligand, or was on Mo or a silicide.", "No measured case had B, Si, P, a bare cluster or a C–C scission, and the error in an energy of formation grows with each atom.", "A random 162 steps were searched again on PET-MAD alone, about three times as hard and from another seed. In rev-vdW-DF2 its top was over 0.1 eV lower (about 14% of a typical barrier) in 24, and that much higher in 11. Only 10 of the lower ones were converged saddles that lead to the products, and those were at most 0.5 eV lower.", "As a test of the program alone, VASP made r²SCAN+rVV10 single points on the same structures for 1099 steps of smaller fragments without spin. Its barriers differed from our DFT code's by a mean 0.004 eV (0.6% of their mean size), and by at most 0.03."], "outcome": "The top is a saddle that was converged on DFT's forces, with a negative curvature along its mode. DFT relaxations from its two sides gave the structures before and after it. Those could stop at 0.05 eV/Å, so either may be a shelf and no true minimum.", "top_above_the_reactants_eV": {"rev-vdW-DF2": 1.39, "r²SCAN+rVV10": 1.23, "optB88-vdW": 1.47, "RPBE": 1.78, "range": "0.55 eV, 37% of their mean size (0.24 eV without RPBE)"}, "reaction_energy_eV": {"rev-vdW-DF2": -0.12, "r²SCAN+rVV10": -0.34, "optB88-vdW": -0.01, "RPBE": 0.34, "range": "0.68 eV, 336% of their mean size (0.33 eV without RPBE)", "signs": "differ, but only by RPBE's"}, "rates": {"about": "By transition-state theory, at kT/h over the highest in free energy of the top and the two sides, with no tunnelling, diffusion or count of equivalent paths. Where two fragments meet, a constant is per site, and is to be multiplied by both coverages. The adsorbate's atoms vibrate harmonically on a rigid slab, with imaginary modes and those under 50 cm⁻¹ raised to that, which understates the entropy of what is loosely bound.", "°C": [200, 300, 400], "forward": {"rev-vdW-DF2_zero_point_change_to_the_top_eV": -0.04, "rev-vdW-DF2_prefactor_over_the_top_at_300_°C_per_s": "1.7e+12", "log10_rate_constant_per_s": {"rev-vdW-DF2": [-2.1, 0.4, 2.2], "r²SCAN+rVV10": [-0.4, 1.8, 3.4], "optB88-vdW": [-3.0, -0.3, 1.6], "RPBE": [-6.3, -3.1, -0.8], "range": [5.9, 4.9, 4.2], "range_without_RPBE": [2.6, 2.1, 1.8]}}, "backward": {"rev-vdW-DF2_zero_point_change_to_the_top_eV": -0.04, "rev-vdW-DF2_prefactor_over_the_top_at_300_°C_per_s": "3.7e+13", "log10_rate_constant_per_s": {"rev-vdW-DF2": [-2.1, 0.7, 2.6], "r²SCAN+rVV10": [-2.8, 0.1, 2.2], "optB88-vdW": [-1.9, 0.9, 2.8], "RPBE": [-1.4, 1.3, 3.1], "range": [1.4, 1.2, 0.9], "range_without_RPBE": [0.9, 0.8, 0.6]}}}, "in_rev-vdW-DF2": {"apart": {"chain-C6*": "C to 2 Al and 2 Co (×2); C to 1 Co (×2)", "C*": "C to 3 Al and 2 Co", "CCCCC*": "C to 1 Al and 2 Co (×3); C to 1 Co (×2)"}, "along_the_path": {"before": {"eV_against_the_top_on_the_structures_mesh": -1.4, "parting_C5–C6_Å": 1.31, "bonded": "C to 1 Al and 2 Co (×2); C to 1 Co (×4)"}, "top": {"eV_against_the_top_on_the_structures_mesh": 0.0, "parting_C5–C6_Å": 2.06, "bonded": "C to 1 Al and 2 Co; C to 1 Co (×2); C to 1 Al and 1 Co; C to 2 Al and 1 Co; C to 3 Al and 2 Co"}, "after": {"eV_against_the_top_on_the_structures_mesh": -0.78, "parting_C5–C6_Å": 3.49, "bonded": "C to 1 Al and 2 Co (×2); C to 1 Co; C to 1 Al; C to 2 Al and 1 Co; C to 3 Al and 2 Co"}}, "at_the_top": {"bonds_to_the_slab_Å": {"C1–Co(s)": [1.78, 2.15], "C1–Al(s)": [2.25], "C2–Co(s)": [2.1], "C3–Co(s)": [2.05], "C4–Co(s)": [2.1], "C4–Al(s)": [2.37], "C5–Al(s)": [1.96, 2.48], "C5–Co(s)": [2.1], "C6–Co(s)": [1.73, 1.78], "C6–Al(s)": [2.05, 2.19, 2.39]}, "own_bonds_Å": {"C1–C2": 1.32, "C2–C3": 1.33, "C3–C4": 1.32, "C4–C5": 1.32}, "bader_charge_e": -3.4, "bader_charges_e": {"C1": -0.63, "C2": -0.22, "C3": -0.23, "C4": -0.38, "C5": -0.59, "C6": -1.34}, "work_function_eV": {"clean": 5.0, "with_it": 4.94}, "d_band_centre_of_the_bonded_atoms_when_clean_eV": -0.72, "largest_move_of_a_slab_atom_Å": 0.31, "wavenumbers_cm-1": "269i 118 177 228 261 271 288 341 361 395 447 483 518 837 864 1385 1665 1821", "structure_Å": "C1 0.00 0.00 1.24; C2 0.49 1.04 1.88; C3 1.24 2.12 1.74; C4 1.73 3.35 1.77; C5 2.00 4.60 1.42; C6 3.75 4.74 0.35; Al(s) -1.34 1.30 -0.01; Co(s) -0.37 -1.04 -0.15; Co(s) 1.29 1.14 -0.06; Al(s) 0.28 3.63 -0.09; Co(s) 2.76 3.32 -0.06; Al(s) 2.02 6.05 0.10; Al(s) 3.66 4.76 -2.04; Al(s) 5.39 3.55 0.01; Co(s) 4.63 6.15 -0.14"}}, "run_times": ["a search for a fragment's poses with the learned potential PET-MAD (70 atoms): 521 s on 16 vCPUs (Intel Xeon).", "a search for a step's saddles with the learned potential PET-MAD (70 atoms): 1,347 s on 16 vCPUs (Intel Xeon).", "rev-vdW-DF2 search for a saddle and its ends in our DFT code, with the learned potential PET-MAD choosing the steps (70 atoms): 408 s on 16 vCPUs (AMD EPYC).", "rev-vdW-DF2 relaxation of a slab in our DFT code (64 atoms): 17 s on 16 vCPUs (AMD EPYC).", "rev-vdW-DF2 single point on a slab in our DFT code, with a search for lower electronic states, 3 runs (64 to 70 atoms): 11 to 454 s each on 16 vCPUs (AMD EPYC, Intel Xeon).", "r²SCAN+rVV10 single point on a slab in our DFT code, with a search for lower electronic states, 2 runs (64 to 70 atoms): 62 to 169 s each on 16 vCPUs (AMD EPYC, Intel Xeon).", "optB88-vdW single point on a slab in our DFT code, with a search for lower electronic states, 2 runs (64 to 70 atoms): 23 to 34 s each on 16 vCPUs (AMD EPYC).", "RPBE single point on a slab in our DFT code, with a search for lower electronic states, 2 runs (64 to 70 atoms): 15 to 25 s each on 16 vCPUs (AMD EPYC).", "searches for saddles and their ends with a learned potential, and not DFT (70 atoms): 14 s on one shared H100.", "rev-vdW-DF2 force constants of an adsorbate by finite differences in our DFT code (70 atoms): 677 s on 16 vCPUs (Intel Xeon)."]}